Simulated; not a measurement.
{"formula": "K3AlP2", "space_group": "P-1", "property": "effective masses", "method": {"name": "r²SCAN+rVV10 without spin–orbit coupling or phonons, as the bare bands' conductivity masses, averaged over each edge's carriers at 300 K", "program": "The DFT code and BoltzTraP2 26.3.1", "known_error": "We have no test on bands as narrow as its holes', whose masses depend strongly on the functional, and whose real carriers often hop as small polarons, while in our tests the electrons' masses of 12 semiconductors were 8% off HSE06's."}, "notes": ["A carrier's mass is the harmonic mean over directions.", "The distance to the next band is the least at one k-point, among the states within 0.1 eV of the edge.", "Values are capped at 50 mₑ. A heavier mass is only rough, and the interpolation's noise can make it far too light."], "caution": "The crystal's structure or ground state is in some doubt; see the notes after the results.", "values": {"electron_mass_mₑ": 0.37, "electron_masses_by_direction_mₑ": {"at 31° from the normal to the bc plane": 0.34, "at 22° from [01−1]": 0.37, "at 14° from [101]": 0.4}, "electron_density_of_states_mass_mₑ": 0.35, "effective_density_of_conduction_states_at_300_K_per_cm3": 5.1e+18, "conduction_bottom_at": "Γ", "distance_to_the_next_conduction_band_eV": 0.55, "hole_mass_mₑ": 4.3, "hole_masses_by_direction_mₑ": {"along [1−10]": 1.5, "at 18° from [110]": "over 50", "normal to the ab plane": "over 50"}, "hole_density_of_states_mass_mₑ": 5.7, "effective_density_of_valence_states_at_300_K_per_cm3": 3.4e+20, "valence_top_at": "Γ", "distance_to_the_next_valence_band_eV": 0.06}, "structure": {"cell": {"a": 8.789, "b": 11.744, "c": 15.141, "alpha": 72.58, "beta": 73.25, "gamma": 71.86}, "sites": [["K", "2i", 0.0134, 0.3792, 0.0851], ["K", "2i", 0.0092, 0.425, 0.6597], ["K", "2i", 0.0367, 0.0813, 0.2432], ["K", "2i", 0.1552, 0.0842, 0.807], ["K", "2i", 0.1785, 0.9197, 0.4719], ["K", "2i", 0.2809, 0.2485, 0.8818], ["K", "2i", 0.31, 0.7624, 0.1821], ["K", "2i", 0.3222, 0.398, 0.194], ["K", "2i", 0.326, 0.6217, 0.482], ["K", "2i", 0.3371, 0.573, 0.7448], ["K", "2i", 0.4642, 0.9004, 0.6504], ["K", "2i", 0.4796, 0.1075, 0.0874], ["Al", "2i", 0.0927, 0.8574, 0.9912], ["Al", "2i", 0.1399, 0.2669, 0.4462], ["Al", "2i", 0.3434, 0.6114, 0.9904], ["Al", "2i", 0.3491, 0.2213, 0.5748], ["P", "2i", 0.0126, 0.7072, 0.6568], ["P", "2i", 0.0911, 0.6615, 0.1056], ["P", "2i", 0.1363, 0.1286, 0.5918], ["P", "2i", 0.1722, 0.0128, 0.0377], ["P", "2i", 0.2805, 0.7803, 0.8576], ["P", "2i", 0.3422, 0.3688, 0.4307], ["P", "2i", 0.406, 0.4092, 0.9604], ["P", "2i", 0.4954, 0.828, 0.318]], "relaxed_in": "r²SCAN+rVV10", "starting_structure": "a measured one from the Crystallography Open Database"}, "ground_state": {"method": "r²SCAN+rVV10", "program": "dft", "energy_above_hull_meV_per_atom": 0, "magnetic_order": "none"}, "notes_on_the_results": {"notes": ["Holes, whose edge lies at Γ: 1.47 mₑ along [1−10], 57 at 18° from [110] and 570 normal to the ab plane, with a harmonic mean of 4.29. Their density-of-states mass, with all bands and valleys, is 5.67 mₑ. At the edge's own wavevector, the next band lies 0.18 eV lower. Among the states within 0.1 eV of the edge, that vertical distance falls to about 0.06 eV.", "The remaining notes are on the crystal's structure and ground state.", "An estimate puts this formula's other structure higher. It rests on a stored DFT result in the DFT code's r²SCAN, shifted by a fit to the scale of the DFT code's r²SCAN+rVV10. Only the shift depends on a structure that a learned potential relaxed.", "At its size, the gap in r²SCAN+rVV10 is typically 20 to 40% too narrow, by our tests, and can be under half the real one."]}, "run_times": {"this_property": ["r²SCAN+rVV10 single point with band energies, 6 runs (48 atoms, 8 k-points): from 17 s (bands at 7 k-points) to 2.9 min (bands at 320 k-points) on 16 vCPUs (AMD EPYC), summing to 8.8 min.", "BoltzTraP2, band interpolation and Boltzmann transport (48 atoms, 7 bands, 470 irreducible k-points): 17 s on 4 vCPUs (AMD EPYC).", "Together these used 2.4 vCPU-hours."]}}